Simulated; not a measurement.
{"formula": "CaMgGe2O6", "space_group": "C2/c", "property": "Seebeck coefficient against doping and temperature", "of": {"carriers": "electrons"}, "method": {"name": "Boltzmann equation at a constant relaxation time, on HSE06's bands with spin–orbit coupling, as our own script fitted them to its levels and r²SCAN's", "program": "The DFT code and BoltzTraP2 26.3.1", "known_error": "In our only tests with gaps over 1 eV in r²SCAN, on three oxides and TiCoSb, whose gaps reach 2.2 eV, it fell short of all 14 measured coefficients, typically by a third."}, "notes": ["BoltzTraP2 interpolated the bands from 222 k-points that symmetry leaves distinct, and misses further points near the edges by about 2 meV.", "Each mass is that of one parabolic band with as many electrons and the same conductivity or Seebeck coefficient.", "The values without an axis are for grains of all orientations side by side. In so low a symmetry the axes are the conductivity's principal ones, which are found anew at each doping and temperature.", "While one sign of carrier conducts, the coefficient depends on how the relaxation time changes with energy, and not on its length. The second set of values has scattering in proportion to the density of states, which in doped crystals missed measurements by more, nearly always falling short, and sometimes had the wrong sign.", "The highest power factor is sought among the dopings of 10¹⁷ to 10²¹ per cm³ that give the coefficient the carriers' own sign, and leave the Fermi level within 0.5 eV of the gap.", "Doping only moves the Fermi level in the static crystal's bands, which is crude at 10²¹ per cm³. Phonon drag and polarons are left out, and whether the crystal can be so doped or so heated isn't calculated.", "The remaining notes are on the crystal's structure and ground state.", "A crystal with this formula and space group has been made, but this one began from another, predicted structure, and needn't have the same arrangement of atoms.", "The gap in r²SCAN is typically 20 to 30% too narrow, by our tests."], "caution": "Some of these results are doubtful; see the notes after them.", "structure": {"cell": {"a": 9.822, "b": 9.624, "c": 5.257, "beta": 99.75}, "sites": [["Ca", "4e", 0, 0.0988, 0.25], ["Mg", "4e", 0, 0.7221, 0.25], ["Ge", "8f", 0.1973, 0.4098, 0.2764], ["O", "8f", 0.1113, 0.2781, 0.1023], ["O", "8f", 0.1238, 0.1036, 0.6614], ["O", "8f", 0.1467, 0.4329, 0.5918]], "relaxed_in": "r²SCAN", "starting_structure": "a calculated one from the Alexandria database"}, "values": {"net_doping_per_cm3": [1e+18, 1e+19, 1e+20, 1e+21], "seebeck_coefficient_microvolt_per_K": {"300 K": [-378, -189, -57, null], "600 K": [-468, -273, -107, null], "900 K": [-522, -325, -146, null]}, "seebeck_coefficient_with_scattering_by_density_of_states_microvolt_per_K": {"300 K": [-328, -148, -34, null], "600 K": [-418, -226, -70, null], "900 K": [-470, -275, -102, null]}, "seebeck_coefficient_by_axis_microvolt_per_K": {"best conducting": {"300 K": [-378, -190, -57, null], "600 K": [-468, -274, -108, null], "900 K": [-523, -327, -148, null]}, "second": {"300 K": [-377, -189, -57, null], "600 K": [-467, -273, -106, null], "900 K": [-521, -325, -146, null]}, "third": {"300 K": [-377, -189, -57, null], "600 K": [-467, -273, -106, null], "900 K": [-521, -325, -145, null]}}, "conductivity_over_relaxation_time_1e18_per_ohm_m_s": {"300 K": [0.068, 0.68, 6.4, null], "600 K": [0.066, 0.66, 6.2, null], "900 K": [0.064, 0.63, 6.1, null]}, "conductivity_over_relaxation_time_by_axis_1e18_per_ohm_m_s": {"best conducting": {"300 K": [0.078, 0.77, 7.3, null], "600 K": [0.075, 0.75, 7.2, null], "900 K": [0.073, 0.73, 7.0, null]}, "second": {"300 K": [0.065, 0.64, 6.0, null], "600 K": [0.062, 0.62, 5.9, null], "900 K": [0.06, 0.6, 5.7, null]}, "third": {"300 K": [0.063, 0.62, 5.8, null], "600 K": [0.061, 0.6, 5.7, null], "900 K": [0.058, 0.58, 5.5, null]}}, "fermi_level_above_the_conduction_band_bottom_eV": {"300 K": [-0.05, 0.02, 0.18, null], "600 K": [-0.15, -0.02, 0.17, null], "900 K": [-0.28, -0.09, 0.15, null]}, "conductivity_mass_in_electron_masses": {"300 K": [0.41, 0.42, 0.44, null], "600 K": [0.43, 0.43, 0.45, null], "900 K": [0.44, 0.44, 0.46, null]}, "seebeck_mass_in_electron_masses": {"300 K": [0.41, 0.41, 0.41, null], "600 K": [0.41, 0.41, 0.42, null], "900 K": [0.41, 0.42, 0.42, null]}, "highest_power_factor_over_relaxation_time_1e10_W_per_m_K2_s": {"300 K": 2.6, "600 K": 7.3, "900 K": 13}, "doping_at_that_power_factor_per_cm3": {"300 K": 2e+19, "600 K": 6e+19, "900 K": 1e+20}, "seebeck_coefficient_at_that_power_factor_microvolt_per_K": {"300 K": -130, "600 K": -134, "900 K": -136}, "gap_of_these_bands_eV": 4.56}, "ground_state": {"method": "r²SCAN", "program": "dft", "energy_above_hull_meV_per_atom": 70, "magnetic_order": "none"}, "notes_on_the_results": {"notes": ["The bands are r²SCAN's, corrected by a fit to HSE06's own levels at 39 k-points. Near the edges the fit misses a point that is left out of it by about 2 meV, on average.", "The bands have a gap of 4.56 eV, against a gap of 3.43 eV in r²SCAN with spin–orbit coupling.", "Within 0.3 eV of their bottom, the conduction bands have minima at Γ (one valley).", "A null Seebeck coefficient at one doping is where the Fermi level would lie over 0.5 eV beyond the gap, which wasn't calculated.", "The remaining notes are on the crystal's structure and ground state.", "The crystal lies 70 meV per atom above another structure of this formula, one from OQMD in space group C2/c too but with its atoms arranged differently."]}, "run_times": {"this_property": ["r²SCAN+SOC single point with band energies, 6 runs (20 atoms, 40 k-points): from 8 s (bands at 9 k-points) to 40 s (bands at 80 k-points) on 16 vCPUs (AMD EPYC), summing to 2.4 min.", "Gaussian-process model of a hybrid's correction to the bands, 3 runs: 1 to 2 s each on 4 vCPUs, summing to 4 s.", "HSE06+SOC single point with band energies, 3 runs (20 atoms, 16 k-points, light settings): from 90 s (bands at 9 k-points) to 1.7 min (bands at 12 k-points) on 16 vCPUs (AMD EPYC), summing to 4.8 min.", "BoltzTraP2, band interpolation and Boltzmann transport (20 atoms, 9 bands, 222 irreducible k-points): 5 s on 4 vCPUs (Intel Xeon).", "BoltzTraP2, band interpolation and search for valleys (20 atoms, 9 bands, 222 irreducible k-points): 2 s on 4 vCPUs (Intel Xeon).", "Together these used 1.9 vCPU-hours."]}}